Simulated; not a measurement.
{"formula": "Sr2CaRh4Sb3", "space_group": "P-4m2", "property": "Bader charges", "method": {"name": "r²SCAN, with Bader's analysis of the density", "program": "our DFT code", "known_error": "In our tests on over 100 crystals, our DFT code's and VASP's mean charges of an element differed by 0.01 e in the median, and by about 0.3 e at most, in perchlorates, where our DFT code's match a calculation with all the electrons."}, "notes": ["Sites are numbered by element in the order of the structure's list, and are given only where an element's atoms differ by 0.05 e or more.", "A Bader charge is not an oxidation state: in a salt it's usually smaller, and in an alloy it also counts how the atoms share the space.", "Our own script averages the atoms' charges, and gives any maximum of the density on a bond between two like atoms of a non-metal or metalloid to those atoms.", "Electrons between the atoms, as in an electride, count as an atom's unless the density has a maximum there.", "The values leave out spin–orbit coupling."], "structure": {"cell": {"a": 4.452, "c": 11.28}, "sites": [["Sr", "2g", 0, 0.5, 0.2584], ["Ca", "1a", 0, 0, 0], ["Rh", "1c", 0.5, 0.5, 0.5], ["Rh", "1d", 0, 0, 0.5], ["Rh", "2g", 0, 0.5, 0.8552], ["Sb", "1b", 0.5, 0.5, 0], ["Sb", "2g", 0, 0.5, 0.6268]], "relaxed_in": "r²SCAN", "starting_structure": "a calculated one from the Alexandria database"}, "values": {"mean_charges_e": {"Sr": 1.4, "Ca": 1.25, "Rh": -0.86, "Sb": -0.2}, "charges_of_unlike_sites_e": {"Rh1": -0.58, "Rh2": -0.61, "Rh3": -1.13, "Sb1": -0.56, "Sb2": -0.02}, "mean_basin_volumes_Å3": {"Sr": 18.9, "Ca": 12.9, "Rh": 23.9, "Sb": 25.7}}, "ground_state": {"method": "r²SCAN", "program": "our DFT code", "energy_above_hull_meV_per_atom": 23, "magnetic_order": "none"}, "run_times": {"this_property": ["Our DFT code, r²SCAN single point with Bader charges (10 atoms, 384 k-points): 45 s on 4 vCPUs (AMD EPYC)."]}}